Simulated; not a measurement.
{"formula": "FeCo6", "space_group": "R-3m", "property": "relaxed structure and formation energy", "method": {"name": "r²SCAN", "program": "dft", "known_error": "On magnetic metals in our tests, it missed measured formation enthalpies by 0.08 eV per atom and volumes by 2% on average. Its competing phases and elements may have used any of our builds. Put on one zero, their energies agreed within 0.13 meV per atom in nine of ten, but about one magnetic run in fifty ended in another state."}, "notes": ["A learned potential took the relaxation's first steps, and DFT finished it. No distortion of lower symmetry was looked for, except any that an order of spins or orbitals brings, so the crystal may be unstable against one.", "The hull is built from a list of measured and predicted phases of these elements, in the same method. Most of those were relaxed by a learned potential and then loosely by DFT, which in a few left the potential's cell as it was.", "In our tests the cohesive energies of 22 transition metals missed by 0.4 eV per atom on average, and a compound carries its elements' errors in proportion.", "The states at the Fermi level are averaged over about 0.1 eV.", "A label such as Co1 counts that element's sites, in the structure's order.", "The formation energy is relative to ferromagnetic bcc Fe and ferromagnetic fcc Co (lower in r²SCAN than its usual form).", "Our list of phases has no other structure of this formula, so none was compared.", "r²SCAN puts the magnetic metals Cr, Fe and Co too low in energy beside many of their compounds, so one that has been made can seem unstable, most of all where that element is among its competing phases. In our tests, the formation energies of CoSb, Co₂P, Zr₂Co, HfCo₂, FeGe, FeSi and Cr₃Si lay about 0.1 to 0.2 eV per atom above measured ones, but those of Pt's alloys with Cr or Fe (CrPt₃, FePt, FePt₃ and Fe₃Pt) lay about as far below.", "r²SCAN can give a metal moments that are too large, or that the real one lacks, and can choose the wrong order."], "values": {"formation_energy_eV_per_atom": -0.053, "energy_above_hull_meV_per_atom": 10, "cohesive_energy_eV_per_atom": 4.77, "band_gap_eV": 0.0, "states_at_fermi_level_per_eV_per_atom": 0.9, "unenhanced_sommerfeld_coefficient_mJ_per_K2_per_mol_of_atoms": 2.13, "density_g_per_cm3": 8.76, "volume_Å3_per_atom": 11.09, "magnetic_order": "ferromagnetic", "kind_of_order_is_decided_in_this_method": true, "net_moment_μB_per_formula_unit": 14.37, "dimensions_of_bonding": 3, "is_polar": false, "nearest_neighbours_Å": {"Co–Co": 2.4, "Fe–Co": 2.43}, "neighbours": {"Fe": "14 Co (8 at 2.43 and 6 at 2.82 Å)", "Co1": "13 Co (7 at 2.43 to 2.44 and 6 at 2.80 to 2.81 Å) and 1 Fe at 2.43 Å", "Co2": "3 Fe at 2.43 Å and 11 Co (5 at 2.44, 3 at 2.80 and 3 at 2.81 Å)", "Co3": "11 Co (8 at 2.40 to 2.44 and 3 at 2.80 Å) and 3 Fe at 2.82 Å"}, "shortest_distances_of_other_pairs_Å": {"Fe–Fe": 3.97}, "lowest_mixture_of_other_formulas": [{"formula": "Co", "share_of_atoms": 0.667}, {"formula": "Fe3Co4", "space_group": "I4/mmm", "share_of_atoms": 0.333, "formation_energy_eV_per_atom": -0.189, "structure_is_from": "Alexandria"}], "energy_above_that_mixture_meV_per_atom": 10}, "structure": {"cell": {"a": 3.974, "c": 17.028}, "sites": [["Fe", "3a", 0, 0, 0], ["Co", "6c", 0, 0, 0.1428], ["Co", "6c", 0, 0, 0.286], ["Co", "6c", 0, 0, 0.4296]], "relaxed_in": "r²SCAN", "before_relaxation": {"source": "a calculated one from the Alexandria database", "space_group": "R-3m", "cell": {"a": 3.983, "c": 17.063}, "sites": [["Fe", "3a", 0, 0, 0], ["Co", "6c", 0, 0, 0.1422], ["Co", "6c", 0, 0, 0.2863], ["Co", "6c", 0, 0, 0.4301]]}}, "run_times": {"relaxation_and_ground_state": ["The learned potential PET-OMat, first guess at the structure, which DFT may not use (7 atoms): 8 s on 4 vCPUs (Intel Xeon).", "r²SCAN single point, 21 runs: from 8 s (7 atoms, 196 k-points, spin-polarised) to 31 s (7 atoms, 392 k-points, spin-polarised, light settings) on 4 vCPUs, summing to 5.1 min.", "r²SCAN single point, 18 runs (spin-polarised): from 6 s (14 atoms, 196 k-points, light settings) to 20 s (28 atoms, 128 k-points, light settings) on 16 vCPUs, summing to 3.1 min.", "r²SCAN relaxation, 4 runs (spin-polarised): from 13 s (7 atoms, 500 k-points, 5 steps) to 73 s (28 atoms, 120 k-points, 10 steps) on 16 vCPUs, summing to 2.3 min.", "r²SCAN single point with band energies (7 atoms, 1,323 k-points, bands at 300 k-points, spin-polarised): 15 s on 16 vCPUs (AMD EPYC).", "Together these used 1.9 vCPU-hours."]}}